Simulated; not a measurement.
{"formula": "GeO2", "space_group": "Pbcn", "property": "Seebeck coefficient against doping and temperature", "of": {"carriers": "electrons"}, "method": {"name": "Boltzmann equation at a constant relaxation time, on HSE06's bands with spin–orbit coupling, as our own script fitted them to its levels and r²SCAN's", "program": "The DFT code and BoltzTraP2 26.3.1"}, "notes": ["BoltzTraP2 interpolated the bands from 187 k-points that symmetry leaves distinct, and misses further points near the edges by about 3 meV.", "Each mass is that of one parabolic band with as many electrons and the same conductivity or Seebeck coefficient.", "The values without an axis are for grains of all orientations side by side.", "While one sign of carrier conducts, the coefficient depends on how the relaxation time changes with energy, and not on its length. The second set of values has scattering in proportion to the density of states, which in doped crystals missed measurements by more, nearly always falling short, and sometimes had the wrong sign.", "The highest power factor is sought among the dopings of 10¹⁷ to 10²¹ per cm³ that give the coefficient the carriers' own sign, and leave the Fermi level within 0.5 eV of the gap.", "Doping only moves the Fermi level in the static crystal's bands, which is crude at 10²¹ per cm³. Phonon drag and polarons are left out, and whether the crystal can be so doped or so heated isn't calculated.", "The remaining notes are on the crystal's structure and ground state.", "The gap in r²SCAN is typically 20 to 30% too narrow, by our tests."], "caution": "Some of these results are doubtful; see the notes after them.", "structure": {"cell": {"a": 4.31, "b": 5.326, "c": 4.771}, "sites": [["Ge", "4c", 0, 0.1578, 0.25], ["O", "8d", 0.2319, 0.1133, 0.5794]], "relaxed_in": "r²SCAN", "starting_structure": "a calculated one from the Materials Project"}, "values": {"net_doping_per_cm3": [1e+18, 1e+19, 1e+20, 1e+21], "seebeck_coefficient_microvolt_per_K": {"300 K": [-318, -139, -37, null], "600 K": [-408, -217, -71, null], "900 K": [-461, -267, -103, null]}, "seebeck_coefficient_with_scattering_by_density_of_states_microvolt_per_K": {"300 K": [-270, -103, -21, null], "600 K": [-359, -172, -43, null], "900 K": [-411, -219, -65, null]}, "seebeck_coefficient_by_axis_microvolt_per_K": {"a": {"300 K": [-318, -139, -37, null], "600 K": [-407, -216, -71, null], "900 K": [-461, -267, -102, null]}, "b": {"300 K": [-318, -139, -36, null], "600 K": [-407, -216, -71, null], "900 K": [-461, -266, -102, null]}, "c": {"300 K": [-318, -140, -37, null], "600 K": [-408, -217, -72, null], "900 K": [-461, -267, -103, null]}}, "conductivity_over_relaxation_time_1e18_per_ohm_m_s": {"300 K": [0.11, 1.1, 9.8, null], "600 K": [0.11, 1.1, 9.7, null], "900 K": [0.1, 1.0, 9.6, null]}, "conductivity_over_relaxation_time_by_axis_1e18_per_ohm_m_s": {"a": {"300 K": [0.1, 1.0, 9.4, null], "600 K": [0.1, 1.0, 9.3, null], "900 K": [0.099, 0.98, 9.2, null]}, "b": {"300 K": [0.11, 1.1, 9.7, null], "600 K": [0.1, 1.0, 9.6, null], "900 K": [0.1, 1.0, 9.4, null]}, "c": {"300 K": [0.11, 1.1, 10, null], "600 K": [0.11, 1.1, 10, null], "900 K": [0.11, 1.1, 10, null]}}, "fermi_level_above_the_conduction_band_bottom_eV": {"300 K": [-0.03, 0.06, 0.29, null], "600 K": [-0.11, 0.02, 0.28, null], "900 K": [-0.22, -0.03, 0.27, null]}, "conductivity_mass_in_electron_masses": {"300 K": [0.26, 0.26, 0.29, null], "600 K": [0.27, 0.27, 0.29, null], "900 K": [0.27, 0.28, 0.29, null]}, "seebeck_mass_in_electron_masses": {"300 K": [0.25, 0.26, 0.26, null], "600 K": [0.26, 0.26, 0.26, null], "900 K": [0.26, 0.26, 0.27, null]}, "highest_power_factor_over_relaxation_time_1e10_W_per_m_K2_s": {"300 K": 2.1, "600 K": 5.8, "900 K": 10}, "doping_at_that_power_factor_per_cm3": {"300 K": 1e+19, "600 K": 3e+19, "900 K": 6e+19}, "seebeck_coefficient_at_that_power_factor_microvolt_per_K": {"300 K": -129, "600 K": -131, "900 K": -135}, "gap_of_these_bands_eV": 3.98}, "ground_state": {"method": "r²SCAN", "program": "dft", "energy_above_hull_meV_per_atom": 36, "magnetic_order": "none"}, "notes_on_the_results": {"notes": ["The bands are r²SCAN's, corrected by a fit to HSE06's own levels at 46 k-points. Near the edges the fit misses a point that is left out of it by about 6 meV, on average.", "The bands have a gap of 3.98 eV, against a gap of 2.81 eV in r²SCAN with spin–orbit coupling.", "Within 0.3 eV of their bottom, the conduction bands have minima at Γ (one valley).", "A null Seebeck coefficient at one doping is where the Fermi level would lie over 0.5 eV beyond the gap, which wasn't calculated.", "The remaining notes are on the crystal's structure and ground state.", "The crystal lies 36 meV per atom above another structure of this formula, one from the Materials Project in space group P4_2/mnm."], "on_the_method": {"known_error": "In our only tests with gaps over 1 eV in r²SCAN, on three oxides and TiCoSb, whose gaps reach 2.2 eV, it fell short of all 14 measured coefficients, typically by a third."}}, "run_times": {"this_property": ["r²SCAN+SOC single point with band energies, 6 runs (12 atoms, 96 k-points): from 8 s (bands at 12 k-points) to 14 s (bands at 83 k-points) on 16 vCPUs (AMD EPYC), summing to 65 s.", "Gaussian-process model of a hybrid's correction to the bands, 3 runs: 1 s each on 4 vCPUs (AMD EPYC), summing to 3 s.", "HSE06+SOC single point with band energies, 2 runs (12 atoms, 36 k-points, light settings): 56 s (bands at 15 k-points) and 77 s (bands at 19 k-points) on 16 vCPUs (AMD EPYC).", "BoltzTraP2, band interpolation and Boltzmann transport (12 atoms, 7 bands, 187 irreducible k-points): 5 s on 4 vCPUs (AMD EPYC).", "BoltzTraP2, band interpolation and search for valleys (12 atoms, 7 bands, 187 irreducible k-points): 3 s on 4 vCPUs (AMD EPYC).", "Together these used 54 vCPU-minutes."]}}